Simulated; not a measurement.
{"formula": "Sc4Ru2CuAl", "space_group": "R-3m", "property": "electric field gradients and quadrupole couplings", "method": {"name": "r²SCAN", "program": "dft", "known_error": "In our tests on 74 crystals, 83 quadrupole couplings of various elements lay typically 10% from the measured ones, and within 25% four times in five, though small ones can be far off."}, "notes": ["The gradients are for atoms at rest. Vzz is the tensor's principal value of largest size. A coupling is the size of eQVzz/h, for the isotope's tabulated quadrupole moment Q (Stone, IAEA, INDC(NDS)-0833, 2021). A site's number counts its element's sites in the structure's order."], "caution": "Some of these results are doubtful; see the notes after them.", "structure": {"cell": {"a": 4.595, "c": 22.483}, "sites": [["Sc", "6c", 0, 0, 0.1216], ["Sc", "6c", 0, 0, 0.3719], ["Ru", "6c", 0, 0, 0.2477], ["Cu", "3a", 0, 0, 0], ["Al", "3b", 0, 0, 0.5]], "relaxed_in": "r²SCAN", "starting_structure": "a calculated one from the Alexandria database"}, "values": {"sites": {"Sc1": {"Vzz_1e21_V_per_m2": -0.14, "asymmetry": 0.0, "isotope": "45Sc", "quadrupole_coupling_size_MHz": 0.734, "highest_NQR_line_MHz": 0.157}, "Sc2": {"Vzz_1e21_V_per_m2": 0.08, "asymmetry": 0.0, "isotope": "45Sc", "quadrupole_coupling_size_MHz": 0.429, "highest_NQR_line_MHz": 0.092}, "Ru": {"Vzz_1e21_V_per_m2": null}, "Cu": {"Vzz_1e21_V_per_m2": 0.5, "asymmetry": 0.0, "Vzz_axis": "along c (towards a neighbouring Sc)", "isotope": "63Cu", "quadrupole_coupling_size_MHz": 2.64, "highest_NQR_line_MHz": 1.32}, "Al": {"Vzz_1e21_V_per_m2": -0.21, "asymmetry": 0.0, "isotope": "27Al", "quadrupole_coupling_size_MHz": 0.752, "highest_NQR_line_MHz": 0.226}}}, "ground_state": {"method": "r²SCAN", "program": "dft", "energy_above_hull_meV_per_atom": 44, "magnetic_order": "none"}, "notes_on_the_results": {"notes": ["In 10²¹ V/m², Vzz comes out as +0.22 (asymmetry 0.00) at Ru. That isn't given as a value, since it changes much with the k-points.", "By Löwdin's projections, Cu's d orbitals hold 9.68 electrons, and dxy + dx²−y² − (dxz + dyz)/2 − dz² is 0.00, with z along the axis of Vzz. These counts move charge from anions to cations, so they compare only between sites with like neighbours, and to about 0.03 electron. A positive imbalance makes Vzz more positive, but uneven p orbitals, which aren't counted, often outweigh it.", "At Sc1, Sc2 and Al, a coarser mesh of k-points may change the gradient by up to a quarter, or by 0.04 × 10²¹ V/m² where it is small."]}, "run_times": {"this_property": ["r²SCAN single point with electric field gradients (8 atoms, 2,916 k-points): 16 s on 16 vCPUs (AMD EPYC).", "r²SCAN single point with electric field gradients (8 atoms, 1,372 k-points): 26 s on 4 vCPUs (AMD EPYC).", "r²SCAN single point (8 atoms, 864 k-points): 25 s on 4 vCPUs (AMD EPYC).", "Together these used 7.7 vCPU-minutes."]}}